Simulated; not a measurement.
{"formula": "TlCuMn2Cl8", "space_group": "P-3", "property": "electric field gradients and quadrupole couplings", "method": {"name": "r²SCAN+U+rVV10 (U = 1.7 eV on Mn)", "program": "dft", "known_error": "In our tests on 74 crystals, none a known magnet or with a U, 83 quadrupole couplings lay typically 10% from the measured ones, but small ones can be far off, and in four salts with nearly degenerate d orbitals Fe's Mössbauer splittings were mostly 1.6 to 3 times too large."}, "notes": ["The gradients are for atoms at rest. Vzz is the tensor's principal value of largest size. A coupling is the size of eQVzz/h, for the isotope's tabulated quadrupole moment Q (Stone, IAEA, INDC(NDS)-0833, 2021). A site's number counts its element's sites in the structure's order.", "Spin–orbit coupling is left out, which can move the gradients at and beside Tl. In our tests it moved some heavy elements' by next to nothing, and Bi's in Bi₂Se₃ by over half.", "We haven't compared a gradient at Tl with measurement, so the known error doesn't cover it.", "The gradients are those of the magnetic state, whose order, uneven filling of the orbitals or slight distortion can give a site a gradient or an asymmetry that the structure's symmetry forbids. Where it makes a site's atoms differ, the largest is given. An NQR line leaves out the hyperfine field of that order, which would split it.", "The remaining notes are on the crystal's structure and ground state.", "r²SCAN binds monovalent Cu in halides too weakly against divalent Cu and the metal, by 0.3 to 0.5 eV for each Cu atom in our tests against measurement. So it makes the real CuCl, CuBr and CuI unstable, and halides with less Cu too stable.", "r²SCAN+U+rVV10 can choose the wrong magnetic order, or give one to a crystal that really has none."], "caution": "The crystal's structure or ground state is in some doubt; see the notes after the results.", "structure": {"cell": {"a": 6.21, "c": 8.587}, "sites": [["Tl", "1a", 0, 0, 0], ["Cu", "1b", 0, 0, 0.5], ["Mn", "2d", "1/3", "2/3", 0.2687], ["Cl", "2d", "1/3", "2/3", 0.0027], ["Cl", "6g", -0.0259, 0.2931, 0.3382]], "relaxed_in": "r²SCAN+U+rVV10 (U = 1.7 eV on Mn)", "starting_structure": "a calculated one from the Alexandria database"}, "values": {"sites": {"Tl": {"Vzz_1e21_V_per_m2": 0.56, "asymmetry": 0.0}, "Cu": {"Vzz_1e21_V_per_m2": -0.48, "asymmetry": 0.0, "Vzz_axis": "along c", "isotope": "63Cu", "quadrupole_coupling_size_MHz": 2.53, "highest_NQR_line_MHz": 1.26}, "Mn": {"Vzz_1e21_V_per_m2": -1.28, "asymmetry": 0.0, "isotope": "55Mn", "quadrupole_coupling_size_MHz": 10.2, "highest_NQR_line_MHz": 3.06}, "Cl1": {"Vzz_1e21_V_per_m2": 8.99, "asymmetry": 0.0, "isotope": "35Cl", "quadrupole_coupling_size_MHz": 17.8, "highest_NQR_line_MHz": 8.88}, "Cl2": {"Vzz_1e21_V_per_m2": 14.4, "asymmetry": 0.49, "isotope": "35Cl", "quadrupole_coupling_size_MHz": 28.5, "highest_NQR_line_MHz": 14.8}}}, "ground_state": {"method": "r²SCAN+U+rVV10", "program": "dft", "energy_above_hull_meV_per_atom": 110, "magnetic_order": "ferrimagnetic"}, "notes_on_the_results": {"notes": ["By Löwdin's projections, Cu's d orbitals hold 9.31 electrons, and dxy + dx²−y² − (dxz + dyz)/2 − dz² is 0.00, with z along the axis of Vzz. These counts move charge from anions to cations, so they compare only between sites with like neighbours, and to about 0.03 electron. A positive imbalance makes Vzz more positive, but uneven p orbitals, which aren't counted, often outweigh it.", "The remaining notes are on the crystal's structure and ground state.", "The electrons with a U may settle in several states, and this is the lowest that a search found in this cell.", "The crystal has moments on Cu, which has no U, and in our tests on such compounds so narrow a gap in r²SCAN+U+rVV10 was typically a seventh of HSE06's."]}, "run_times": {"this_property": ["r²SCAN+U+rVV10 single point with electric field gradients (12 atoms, 144 k-points, spin-polarised): 29 s on 16 vCPUs (Intel Xeon).", "r²SCAN+U+rVV10 single point (12 atoms, 144 k-points, spin-polarised): 18 s on 16 vCPUs (AMD EPYC).", "Together these used 13 vCPU-minutes."]}}